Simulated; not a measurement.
{"material": "RuAl(110) on MoC(10−11) (tungsten carbide structure)", "family": "metal films on conducting carbides and nitrides", "design": {"metal": "RuAl(110)", "substrate": "MoC(10-11)"}, "interface": "RuAl(110) on MoC(10−11) (tungsten carbide structure)", "metal_structure": "caesium chloride", "model": "A clean film on a clean face, at 0 K. It is strained to a common cell with at least six of its atoms to a layer, and never to a smaller one or a multiple of that, even where the two lattices match, so it usually meets the face at many different sites. The work of adhesion is the work to part them, or twice the metal's surface energy if that is less. The contact angle follows from it by the Young–Dupré equation.", "method": "r²SCAN+rVV10 with PAW at 450 eV, in the DFT code. The learned potential PET-MAD searched for the face's reconstruction and the film's placing, and DFT relaxed the lowest that it found, with the ceramic's lower half held and the film's outer layers rigid. There is no dipole correction. Each material's crystal and surface energy, and an insulator's band edges, were calculated once beforehand, and aren't among this design's timed runs.", "check_against_measurements": {"summary": "The work of adhesion was compared with published wetting, mostly read at second hand (Samsonov 1980, Xiao 1996, Nicholas 1998, Frage 2002, and others). Nearly all is of liquid drops, whose works were divided by 0.78, the median ratio of the liquids' measured tensions to the calculated surface energies. Only six pairs on these crystals were scored, too few for a verdict. Changes between Ag, Cu, Co and Ni on TiN were 0.89 J/m² off, against 1.68 for predicting none. The one change of substrate was 2.7 J/m² off, against a single doubtful angle for Co on ZrN, so the least change is supported only for a change of metal. On TiN and TiC, Ag, Cu, Co and Sn came out 0.5 to 1.2 J/m² too high. Pairs that reacted in the laboratory or were disputed were left out, though some are allowed here, such as Co on TiC. The angle was not scored, and the height is unchecked. Those six are all on the rock salt structure. Two that were found later, Cu on Mo₂C and Ag on Ti₂SnC, were missed by 0.1 and 0.2 J/m². The second was calculated to wet fully, so its value is just twice silver's surface energy. The other structures are unchecked, as are films of Sb, Bi and compounds.", "properties": {"work of adhesion": {"bar": "missed, with an error in a change of 1.30 J/m² where at most 0.45 was allowed, on 4 independent changes where 8 were needed", "least_change_taken_as_resolved": "1.5 J/m²"}}}, "warnings": ["The film is perfectly ordered, and none of its elements is let gather at a face. Its contact angle is only formal."], "work_of_adhesion_J_per_m2": 4.1, "work_to_part_J_per_m2": 4.1, "work_to_part_before_sides_relax_J_per_m2": 4.75, "work_to_part_by_PET_MAD_J_per_m2": 3.47, "given_back_as_sides_relax_J_per_m2": {"film": 0.5, "ceramic": 0.14}, "contact_angle_degrees": 59, "metal_surface_energy_J_per_m2": 2.7, "ceramic_surface_energy_mean_of_both_faces_J_per_m2": 3.87, "first_layer_above_highest_ceramic_atom_angstrom": 2.11, "first_layer_to_nearest_ceramic_atom": {"Al–C": {"least_angstrom": 2.37, "mean_angstrom": 2.83, "film_atoms": 6, "film_atoms_near_the_least": 2, "near_means_within_angstrom": 0.35}, "Al–Mo": {"least_angstrom": 2.55, "mean_angstrom": 2.7, "film_atoms": 6, "film_atoms_near_the_least": 6, "near_means_within_angstrom": 0.35}, "Ru–C": {"least_angstrom": 2.13, "mean_angstrom": 2.58, "film_atoms": 6, "film_atoms_near_the_least": 4, "near_means_within_angstrom": 0.35}, "Ru–Mo": {"least_angstrom": 2.35, "mean_angstrom": 2.56, "film_atoms": 6, "film_atoms_near_the_least": 5, "near_means_within_angstrom": 0.35}}, "in_the_top_angstrom_of_a_cell_of_the_bare_face": "1 Mo and 1 C", "area_angstrom2": 76.8, "film_principal_strains": [0.0695, -0.0451], "angle_as_laid_between_film_shortest_in_plane_bond_and_face_shortest_repeat_degrees": 13.3, "k_mesh": [5, 2, 1], "crystals": ["MoC is indexed in P-6m2, with a = 2.906 Å, c = 2.815 Å, as DFT relaxed it. It started from the Materials Project's entry mp-2305, which PET-MAD relaxed first.", "RuAl is indexed in Pm-3m, with a = 2.977 Å, as DFT relaxed it. It started from the Crystallography Open Database's entry 1527371, which PET-MAD relaxed first."], "structure_relaxed_by_PET_MAD": {"cell_angstrom": [[-5.089, 2.712, 0.0], [-7.963, -10.848, 0.0], [0.0, 0.0, 27.261]], "elements": ["C", "C", "C", "C", "C", "C", "C", "Mo", "Mo", "Mo", "Mo", "Mo", "Mo", "Mo", "C", "C", "C", "C", "C", "C", "C", "Mo", "Mo", "Mo", "Mo", "Mo", "Mo", "Mo", "C", "C", "C", "C", "C", "C", "C", "Mo", "Mo", "Mo", "Mo", "Mo", "Mo", "Mo", "C", "C", "C", "C", "C", "C", "C", "Mo", "Mo", "Mo", "Mo", "Mo", "Mo", "Mo", "C", "C", "C", "C", "C", "C", "C", "Mo", "Mo", "Mo", "Mo", "Mo", "Mo", "Mo", "Al", "Al", "Al", "Al", "Al", "Al", "Ru", "Ru", "Ru", "Ru", "Ru", "Ru", "Al", "Al", "Al", "Al", "Al", "Al", "Ru", "Ru", "Ru", "Ru", "Ru", "Ru", "Al", "Al", "Al", "Al", "Al", "Al", "Ru", "Ru", "Ru", "Ru", "Ru", "Ru", "Al", "Al", "Al", "Al", "Al", "Al", "Ru", "Ru", "Ru", "Ru", "Ru", "Ru"], "positions_angstrom": [[-12.048, -7.75, 5.5], [-9.046, -5.038, 5.5], [-8.002, -7.75, 5.5], [-6.044, -2.326, 5.5], [-5.0, -5.038, 5.5], [-3.042, 0.386, 5.5], [-1.998, -2.326, 5.5], [-9.88, -6.916, 5.746], [-6.878, -4.204, 5.746], [-5.834, -6.916, 5.746], [-3.876, -1.492, 5.746], [-7.922, -1.492, 5.746], [-8.837, -9.628, 5.746], [-4.92, 1.22, 5.746], [-10.874, -5.742, 7.317], [-7.872, -3.03, 7.317], [-6.828, -5.742, 7.317], [-4.869, -0.317, 7.317], [-3.826, -3.03, 7.317], [-9.83, -8.454, 7.317], [-0.824, -0.317, 7.317], [-11.874, -7.683, 7.6], [-8.872, -4.971, 7.6], [-7.828, -7.683, 7.6], [-5.87, -2.259, 7.6], [-4.826, -4.971, 7.6], [-2.868, 0.453, 7.6], [-1.824, -2.259, 7.6], [-7.77, -9.217, 9.179], [-9.857, -3.793, 9.179], [-8.813, -6.505, 9.179], [-6.855, -1.081, 9.179], [-5.811, -3.793, 9.179], [-3.852, 1.631, 9.179], [-2.809, -1.081, 9.179], [-10.832, -5.719, 9.504], [-7.818, -3.017, 9.497], [-6.781, -5.722, 9.498], [-4.813, -0.296, 9.485], [-3.764, -3.014, 9.483], [-9.781, -8.431, 9.498], [-0.77, -0.288, 9.497], [-10.769, -7.246, 11.065], [-7.732, -4.54, 11.077], [-6.719, -7.236, 11.054], [-4.718, -1.833, 11.008], [-3.687, -4.542, 11.045], [-1.747, 0.886, 11.055], [-5.781, 0.879, 11.072], [-7.718, -9.176, 11.428], [-9.773, -3.756, 11.39], [-8.748, -6.456, 11.399], [-6.753, -1.056, 11.372], [-5.702, -3.762, 11.371], [-3.785, 1.663, 11.37], [-2.696, -1.05, 11.38], [-12.72, -8.074, 13.093], [-9.712, -5.236, 13.045], [-8.701, -7.947, 12.931], [-6.641, -2.584, 12.947], [-5.605, -5.234, 12.929], [-3.707, 0.096, 12.892], [-2.637, -2.615, 12.979], [-10.751, -7.143, 13.206], [-7.647, -4.516, 13.263], [-6.672, -7.199, 13.239], [-4.614, -1.837, 13.141], [-3.549, -4.6, 13.217], [-1.791, 1.01, 13.289], [-5.7, 0.846, 13.243], [-6.23, 0.701, 15.73], [-8.784, 2.229, 15.39], [-10.559, -1.986, 15.289], [-12.271, -6.14, 15.48], [-8.056, -3.378, 15.599], [-14.747, -4.881, 15.535], [-3.998, 2.154, 15.167], [-6.469, 3.266, 15.558], [-8.468, -0.362, 15.216], [-9.978, -4.98, 15.168], [-11.13, 0.796, 15.214], [-12.581, -3.48, 15.47], [-5.208, 2.668, 17.608], [-7.824, 4.093, 17.538], [-9.687, 0.046, 17.461], [-11.378, -4.134, 17.535], [-7.14, -1.317, 17.529], [-13.946, -2.719, 17.558], [-9.996, 2.694, 17.579], [-7.51, 1.386, 17.61], [-9.309, -2.654, 17.51], [-11.009, -6.794, 17.541], [-11.792, -1.34, 17.534], [-13.56, -5.47, 17.572], [-6.171, 0.679, 19.656], [-8.716, 2.035, 19.656], [-10.522, -2.033, 19.656], [-12.328, -6.102, 19.656], [-7.977, -3.39, 19.656], [-14.872, -4.746, 19.656], [-3.996, 2.035, 19.656], [-6.54, 3.391, 19.656], [-8.346, -0.677, 19.656], [-10.152, -4.746, 19.656], [-10.891, 0.679, 19.656], [-12.697, -3.39, 19.656], [-5.268, 2.713, 21.761], [-7.813, 4.069, 21.761], [-9.619, 0.001, 21.761], [-11.425, -4.068, 21.761], [-7.074, -1.355, 21.761], [-13.97, -2.712, 21.761], [-9.988, 2.713, 21.761], [-7.443, 1.357, 21.761], [-9.249, -2.712, 21.761], [-11.055, -6.78, 21.761], [-11.794, -1.355, 21.761], [-13.6, -5.424, 21.761]]}, "structure_relaxed_by_DFT": {"cell_angstrom": [[-5.089, 2.712, 0.0], [-7.963, -10.848, 0.0], [0.0, 0.0, 27.261]], "elements": ["C", "C", "C", "C", "C", "C", "C", "Mo", "Mo", "Mo", "Mo", "Mo", "Mo", "Mo", "C", "C", "C", "C", "C", "C", "C", "Mo", "Mo", "Mo", "Mo", "Mo", "Mo", "Mo", "C", "C", "C", "C", "C", "C", "C", "Mo", "Mo", "Mo", "Mo", "Mo", "Mo", "Mo", "C", "C", "C", "C", "C", "C", "C", "Mo", "Mo", "Mo", "Mo", "Mo", "Mo", "Mo", "C", "C", "C", "C", "C", "C", "C", "Mo", "Mo", "Mo", "Mo", "Mo", "Mo", "Mo", "Al", "Al", "Al", "Al", "Al", "Al", "Ru", "Ru", "Ru", "Ru", "Ru", "Ru", "Al", "Al", "Al", "Al", "Al", "Al", "Ru", "Ru", "Ru", "Ru", "Ru", "Ru", "Al", "Al", "Al", "Al", "Al", "Al", "Ru", "Ru", "Ru", "Ru", "Ru", "Ru", "Al", "Al", "Al", "Al", "Al", "Al", "Ru", "Ru", "Ru", "Ru", "Ru", "Ru"], "positions_angstrom": [[-12.048, -7.75, 5.5], [-9.046, -5.038, 5.5], [-8.002, -7.75, 5.5], [-6.044, -2.326, 5.5], [-5.0, -5.038, 5.5], [-3.042, 0.386, 5.5], [-1.998, -2.326, 5.5], [-9.88, -6.916, 5.746], [-6.878, -4.204, 5.746], [-5.834, -6.916, 5.746], [-3.876, -1.492, 5.746], [-7.922, -1.492, 5.746], [-8.837, -9.628, 5.746], [-4.92, 1.22, 5.746], [-10.874, -5.742, 7.317], [-7.872, -3.03, 7.317], [-6.828, -5.742, 7.317], [-4.869, -0.317, 7.317], [-3.826, -3.03, 7.317], [-9.83, -8.454, 7.317], [-0.824, -0.317, 7.317], [-11.874, -7.683, 7.6], [-8.872, -4.971, 7.6], [-7.828, -7.683, 7.6], [-5.87, -2.259, 7.6], [-4.826, -4.971, 7.6], [-2.868, 0.453, 7.6], [-1.824, -2.259, 7.6], [-7.77, -9.217, 9.179], [-9.857, -3.793, 9.179], [-8.813, -6.505, 9.179], [-6.855, -1.081, 9.179], [-5.811, -3.793, 9.179], [-3.852, 1.631, 9.179], [-2.809, -1.081, 9.179], [-10.831, -5.716, 9.494], [-7.817, -3.014, 9.488], [-6.784, -5.723, 9.489], [-4.816, -0.297, 9.485], [-3.767, -3.013, 9.482], [-9.785, -8.435, 9.492], [-0.772, -0.292, 9.496], [-10.783, -7.251, 11.056], [-7.753, -4.541, 11.069], [-6.75, -7.245, 11.058], [-4.74, -1.836, 11.03], [-3.705, -4.552, 11.046], [-1.77, 0.876, 11.058], [-5.808, 0.865, 11.066], [-7.733, -9.181, 11.407], [-9.798, -3.756, 11.363], [-8.771, -6.461, 11.381], [-6.775, -1.068, 11.361], [-5.721, -3.778, 11.367], [-3.8, 1.656, 11.376], [-2.733, -1.062, 11.368], [-12.771, -8.078, 13.051], [-9.752, -5.236, 13.013], [-8.733, -7.952, 12.934], [-6.663, -2.6, 12.958], [-5.618, -5.245, 12.924], [-3.741, 0.078, 12.92], [-2.689, -2.641, 12.957], [-10.77, -7.132, 13.182], [-7.691, -4.54, 13.218], [-6.683, -7.16, 13.212], [-4.649, -1.858, 13.157], [-3.571, -4.613, 13.195], [-1.793, 0.97, 13.254], [-5.752, 0.862, 13.22], [-6.211, 0.682, 15.727], [-8.791, 2.308, 15.293], [-10.56, -1.985, 15.226], [-12.289, -6.1, 15.463], [-8.053, -3.381, 15.584], [-14.769, -4.86, 15.516], [-4.023, 2.211, 15.09], [-6.47, 3.265, 15.526], [-8.47, -0.296, 15.136], [-10.004, -4.962, 15.112], [-11.144, 0.81, 15.241], [-12.616, -3.428, 15.462], [-5.212, 2.665, 17.576], [-7.831, 4.123, 17.507], [-9.69, 0.042, 17.437], [-11.382, -4.126, 17.512], [-7.144, -1.303, 17.506], [-13.972, -2.708, 17.539], [-9.984, 2.682, 17.548], [-7.523, 1.415, 17.551], [-9.312, -2.651, 17.486], [-11.028, -6.786, 17.499], [-11.79, -1.362, 17.489], [-13.568, -5.454, 17.525], [-6.174, 0.685, 19.605], [-8.719, 2.041, 19.605], [-10.525, -2.027, 19.605], [-12.331, -6.095, 19.605], [-7.98, -3.383, 19.605], [-14.876, -4.739, 19.605], [-3.999, 2.041, 19.605], [-6.544, 3.397, 19.605], [-8.35, -0.671, 19.605], [-10.156, -4.739, 19.605], [-10.894, 0.685, 19.605], [-12.7, -3.383, 19.605], [-5.271, 2.719, 21.71], [-7.816, 4.075, 21.71], [-9.622, 0.007, 21.71], [-11.428, -4.061, 21.71], [-7.077, -1.349, 21.71], [-13.973, -2.705, 21.71], [-9.991, 2.719, 21.71], [-7.447, 1.363, 21.71], [-9.253, -2.705, 21.71], [-11.059, -6.773, 21.71], [-11.797, -1.349, 21.71], [-13.603, -5.417, 21.71]]}, "run_times": ["search of a film's placings with PET-MAD (118 atoms): 127 s on 16 vCPUs (AMD EPYC).", "r²SCAN+rVV10 relaxation of a slab, 5 runs (48 to 118 atoms): 51 to 570 s each on 16 vCPUs (AMD EPYC)."]}